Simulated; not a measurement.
{"formula": "Sr3Rh4Si4", "space_group": "Immm", "property": "Bader charges", "method": {"name": "r²SCAN, with Bader's analysis of the density", "program": "our DFT code", "known_error": "In our tests on over 100 crystals, our DFT code's and VASP's mean charges of an element differed by 0.01 e in the median, and by about 0.3 e at most, in perchlorates, where our DFT code's match a calculation with all the electrons."}, "notes": ["Sites are numbered by element in the order of the structure's list, and are given only where an element's atoms differ by 0.05 e or more.", "A Bader charge is not an oxidation state: in a salt it's usually smaller, and in an alloy it also counts how the atoms share the space.", "Our own script averages the atoms' charges, and gives any maximum of the density on a bond between two like atoms of a non-metal or metalloid to those atoms.", "Electrons between the atoms, as in an electride, count as an atom's unless the density has a maximum there."], "caution": "The crystal's structure or ground state is in some doubt; see the notes after the results.", "structure": {"cell": {"a": 4.021, "b": 4.433, "c": 24.55}, "sites": [["Sr", "2a", 0, 0, 0], ["Sr", "4j", 0.5, 0, 0.1443], ["Rh", "4i", 0, 0, 0.2487], ["Rh", "4j", 0.5, 0, 0.3991], ["Si", "4i", 0, 0, 0.4512], ["Si", "4j", 0.5, 0, 0.2987]], "relaxed_in": "r²SCAN", "starting_structure": "a calculated one from the Alexandria database"}, "values": {"mean_charges_e": {"Sr": 1.37, "Rh": -1.13, "Si": 0.1}, "charges_of_unlike_sites_e": {"Rh1": -0.99, "Rh2": -1.27, "Si1": -0.28, "Si2": 0.48}, "mean_basin_volumes_Å3": {"Sr": 17.6, "Rh": 23.5, "Si": 18.0}}, "ground_state": {"method": "r²SCAN", "program": "our DFT code", "energy_above_hull_meV_per_atom": 85, "magnetic_order": "none"}, "notes_on_the_results": {"notes": ["The remaining notes are on the crystal's structure and ground state.", "Another structure of this formula, one from Alexandria in space group I-43m, lies 42 meV per atom below the crystal."]}, "run_times": {"this_property": ["Our DFT code, r²SCAN single point with Bader charges (11 atoms, 392 k-points): 69 s on 4 vCPUs (Intel Xeon)."]}}